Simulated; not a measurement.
{"material": "amorphous SiO₂/largely crystalline HfO₂ with an oxide layer of 75% Po and 25% Ra", "family": "dipole layers between amorphous silica and largely crystalline hafnia", "design": {"dopant": "Ra", "codopant": "Po", "share": 75}, "added_cations_1e14_per_cm2": {"Po": 5.44, "Ra": 1.81}, "method": "Learned potentials made this structure. NEP89 quenched the two films, and PET-MAD relaxed them, and then, with every mass set to 25 u, melted the middle of the stack at 5000 K, held it at 3200 K for 4.5 ps, cooled it to 1400 K in 9 ps and then to 100 K, and relaxed it. r²SCAN at 500 eV (PAW, Γ point, dipole correction) then relaxed it for up to 12 steps, towards 0.12 eV/Å. Atoms tagged 0 stayed where the potentials put them, and those tagged 2 moved as one body. The undoped stacks' and crystalline oxides' values were calculated beforehand in the DFT code, with the same PAW files. A threshold shift is the vacuum step of a blank, which is the same stack with a layer of HfO₂, less this stack's.", "check_against_measurements": "This method missed its check: for six elements, differences between mean shifts were 0.32 V off, where 0.25 was allowed and predicting no change gives 0.44. That supports a large change's direction, and not its size. The other quantities are unchecked. No measured shift was compared for Po. No measured shift was compared for Ra.", "limits": "There is no silicon channel, gate metal or fixed charge, and the layer was put at the interface by hand. The potentials have no explicit long-range electrostatics. PET-MAD's energies favour large dipoles more than r²SCAN's do, so it probably exaggerates differences between layers. The slab's free faces can set its gap. The melt's height is fixed by an assumed volume for each oxide, which the added thickness mostly repeats.", "note": "This is one small glass. Its step scatters from glass to glass by 0.6 to 1.2 V, depending on the layer, so only the mean of many is a prediction. A state's shares are as the DFT code divides it among the atoms, and another division would give other shares.", "zero_of_the_shifts": "The blank only adds HfO₂ to HfO₂, which should shift nothing, yet its vacuum step lies 0.26 ± 0.05 V from that of the stack with no layer, for an unknown cause. So the zero of these shifts is unsure by about that much, and those from the blank were mostly more negative than the measured ones.", "threshold_shift_of_all_cells_V": {"mean": -1.266, "standard_error": 0.074, "cells": 126, "mean_from_the_stack_with_no_layer": -0.997}, "r2SCAN": {"vacuum_step_hafnia_less_silica_eV": -1.06, "slab_gap_eV": 2.91, "highest_filled_state_shares": {"O": 0.95, "Si": 0.0, "Hf": 0.04, "Po": 0.0, "Ra": 0.01}, "lowest_empty_state_shares": {"O": 0.49, "Si": 0.01, "Hf": 0.02, "Po": 0.47, "Ra": 0.0}, "threshold_shift_V": -0.566, "largest_force_left_eV_per_angstrom": 0.199, "dopants": {"Po": {"effective_coordination_number": 3.99, "oxygen_bond_angstrom": 2.113, "share_of_its_oxygens_on_Si": 0.35, "share_of_its_oxygens_on_Hf": 0.5}, "Ra": {"effective_coordination_number": 7.12, "oxygen_bond_angstrom": 2.85, "share_of_its_oxygens_on_Si": 0.33, "share_of_its_oxygens_on_Hf": 0.73}}, "Si_O_Si_bridges": 42, "oxygens_on_one_Si": 12, "O_O_bonds": 0}, "structure_from_the_learned_potentials": {"cell_angstrom": [10.5, 10.5, 30.0], "elements": "O Si O O O O O O O O O O O Si Si Si O O Si Si O O O O Si Si O Si Si O Si O Si O O O O Si O Si Si O O O Si O O O O O Si O O O O O O O Si O Si O Si O O Si Si Si Si O O O O Hf O O O Hf O O O Hf O O Hf O O Hf Hf O O Hf O O O O Hf O O O O Hf Hf O Hf O Hf Hf O Hf O O O Hf O O Hf O O Hf O O O Hf Hf O Hf O O O O Hf Hf O O Hf O O O O O Hf O O Po O Ra O O Po Po O Po Po O O O O O O O Po O Ra O O", "tags": "1001100011101111001100100000111001101100011111010110100111100001110011001211212221112211222111111221212222212112122211212211211122122112211122211111111111111111111111", "positions_angstrom": [[10.405, 9.024, 12.829], [8.002, 7.991, 6.227], [7.133, 3.147, 7.598], [7.878, 6.541, 9.664], [2.931, 5.664, 11.399], [8.863, 3.274, 5.691], [6.727, 7.056, 5.841], [1.797, 2.548, 8.677], [10.359, 5.341, 14.755], [8.474, 5.724, 17.713], [5.18, 5.868, 10.27], [3.029, 1.208, 6.763], [1.199, 7.905, 10.825], [6.409, 0.814, 11.092], [1.62, 1.032, 11.459], [5.022, 6.361, 15.145], [7.755, 9.486, 5.566], [6.931, 1.698, 5.342], [5.186, 1.074, 14.792], [2.51, 8.748, 11.23], [6.109, 5.636, 7.974], [7.339, 0.576, 7.702], [10.486, 3.909, 10.33], [2.779, 5.827, 8.579], [5.842, 5.8, 6.386], [6.678, 1.872, 8.469], [9.803, 2.257, 8.146], [6.895, 0.259, 6.143], [4.902, 9.036, 9.557], [4.603, 3.923, 12.417], [3.629, 5.16, 12.816], [10.271, 7.116, 8.359], [10.006, 3.238, 6.828], [2.546, 8.736, 12.856], [5.026, 1.594, 11.416], [5.298, 10.439, 6.145], [5.575, 4.95, 15.773], [4.086, 2.867, 11.307], [10.113, 4.796, 7.274], [2.876, 5.554, 6.979], [8.895, 7.682, 9.017], [7.131, 1.819, 10.011], [8.458, 4.327, 13.138], [5.905, 9.949, 10.409], [10.216, 8.034, 11.511], [5.616, 9.999, 14.45], [8.03, 8.326, 7.812], [3.899, 3.7, 9.924], [1.516, 6.285, 6.394], [3.62, 10.227, 20.959], [1.306, 9.513, 13.595], [4.183, 9.732, 8.311], [2.402, 10.313, 10.767], [0.881, 2.665, 6.179], [4.234, 6.1, 6.256], [9.291, 8.626, 10.287], [4.491, 6.281, 13.608], [3.848, 8.257, 10.513], [3.656, 5.328, 9.939], [3.01, 3.944, 6.786], [10.464, 6.344, 6.935], [6.355, 4.455, 5.571], [4.367, 0.51, 7.349], [2.481, 4.484, 13.742], [0.352, 1.357, 10.533], [6.31, 6.476, 9.293], [2.219, 2.569, 7.098], [7.271, 3.165, 5.986], [0.307, 2.601, 9.447], [5.805, 7.932, 8.892], [9.401, 7.14, 5.929], [5.075, 1.674, 8.251], [2.14, 10.355, 18.993], [9.138, 10.154, 24.231], [2.569, 2.347, 11.733], [3.899, 6.695, 16.258], [5.637, 8.69, 22.837], [2.06, 2.567, 14.161], [2.137, 0.913, 22.651], [2.138, 3.439, 22.839], [7.388, 0.948, 24.606], [7.567, 7.683, 17.417], [9.56, 6.68, 12.05], [6.258, 7.446, 15.317], [7.386, 7.572, 23.127], [3.886, 6.198, 24.598], [0.219, 2.795, 13.367], [4.665, 5.151, 17.61], [2.138, 10.156, 24.232], [3.889, 9.006, 24.658], [9.136, 0.908, 22.648], [5.664, 6.751, 20.397], [8.758, 0.748, 18.576], [1.709, 2.721, 16.071], [7.367, 0.447, 12.322], [7.535, 7.428, 21.028], [8.853, 5.082, 19.558], [3.888, 0.948, 24.602], [2.138, 8.689, 22.84], [3.922, 2.449, 20.941], [5.638, 6.165, 22.645], [2.234, 1.401, 20.38], [3.887, 2.323, 23.131], [9.137, 3.434, 22.842], [5.638, 4.907, 24.227], [7.384, 3.758, 24.657], [3.886, 7.574, 23.129], [5.671, 3.32, 20.164], [7.386, 9.006, 24.654], [2.052, 8.947, 20.472], [0.473, 7.635, 21.039], [0.389, 3.755, 24.657], [4.309, 5.142, 19.925], [5.638, 10.157, 24.231], [9.139, 8.685, 22.839], [0.385, 6.196, 24.607], [9.1, 1.433, 20.423], [0.464, 5.199, 19.686], [9.141, 6.158, 22.646], [2.306, 5.947, 20.073], [2.132, 6.162, 22.648], [3.888, 3.757, 24.657], [7.769, 10.175, 20.811], [9.143, 8.714, 20.569], [0.387, 7.568, 23.132], [1.802, 2.483, 18.765], [5.688, 10.326, 20.74], [1.44, 9.507, 15.151], [0.388, 9.005, 24.658], [7.387, 6.199, 24.598], [7.281, 2.306, 21.03], [2.137, 4.906, 24.23], [7.386, 2.321, 23.132], [0.112, 10.134, 20.51], [9.008, 8.176, 18.68], [0.388, 2.32, 23.131], [5.637, 3.44, 22.836], [8.656, 2.995, 15.651], [3.665, 7.394, 21.056], [0.444, 2.162, 21.047], [5.64, 0.914, 22.65], [9.138, 4.905, 24.231], [0.385, 0.946, 24.602], [5.642, 3.508, 18.21], [8.339, 1.946, 13.763], [6.363, 2.12, 14.368], [0.044, 10.074, 17.132], [8.616, 8.177, 15.779], [5.02, 1.042, 16.426], [0.957, 3.858, 17.64], [8.457, 4.999, 15.213], [2.62, 4.994, 18.071], [6.91, 1.179, 17.494], [10.452, 4.746, 12.472], [5.878, 6.637, 18.262], [9.088, 3.234, 19.278], [6.794, 9.608, 17.379], [8.423, 0.208, 15.01], [3.751, 1.469, 14.214], [6.93, 4.966, 20.305], [2.227, 7.588, 19.001], [7.443, 9.017, 14.221], [1.369, 0.598, 13.04], [3.961, 9.146, 17.246], [5.554, 8.668, 19.766], [5.724, 1.136, 19.22]]}, "structure_after_r2SCAN": {"cell_angstrom": [10.5, 10.5, 30.0], "elements": "O Si O O O O O O O O O O O Si Si Si O O Si Si O O O O Si Si O Si Si O Si O Si O O O O Si O Si Si O O O Si O O O O O Si O O O O O O O Si O Si O Si O O Si Si Si Si O O O O Hf O O O Hf O O O Hf O O Hf O O Hf Hf O O Hf O O O O Hf O O O O Hf Hf O Hf O Hf Hf O Hf O O O Hf O O Hf O O Hf O O O Hf Hf O Hf O O O O Hf Hf O O Hf O O O O O Hf O O Po O Ra O O Po Po O Po Po O O O O O O O Po O Ra O O", "tags": "1001100011101111001100100000111001101100011111010110100111100001110011001211212221112211222111111221212222212112122211212211211122122112211122211111111111111111111111", "positions_angstrom": [[10.314, 9.135, 12.803], [8.002, 7.991, 6.227], [7.133, 3.147, 7.598], [7.88, 6.54, 9.669], [2.804, 5.688, 11.278], [8.863, 3.274, 5.691], [6.727, 7.056, 5.841], [1.797, 2.548, 8.677], [10.068, 5.432, 14.803], [8.046, 5.824, 17.207], [5.156, 5.895, 10.273], [3.029, 1.208, 6.763], [1.159, 7.971, 10.859], [6.331, 0.88, 11.08], [1.553, 1.092, 11.392], [4.682, 6.582, 15.007], [7.755, 9.486, 5.566], [6.931, 1.698, 5.342], [4.966, 1.317, 14.612], [2.469, 8.822, 11.25], [6.109, 5.636, 7.974], [7.339, 0.576, 7.702], [10.428, 3.95, 10.28], [2.779, 5.827, 8.579], [5.842, 5.8, 6.386], [6.678, 1.872, 8.469], [9.803, 2.257, 8.146], [6.895, 0.259, 6.143], [4.875, 9.049, 9.577], [4.423, 4.002, 12.422], [3.416, 5.237, 12.737], [10.271, 7.116, 8.359], [10.006, 3.238, 6.828], [2.459, 8.879, 12.878], [4.957, 1.663, 11.421], [5.298, 10.439, 6.145], [5.238, 5.184, 15.642], [4.001, 2.923, 11.292], [10.113, 4.796, 7.274], [2.876, 5.554, 6.979], [8.895, 7.682, 9.017], [7.093, 1.862, 10.015], [8.274, 4.388, 12.852], [5.843, 10.001, 10.427], [10.163, 8.127, 11.504], [5.379, 10.245, 14.266], [8.03, 8.326, 7.812], [3.922, 3.725, 9.885], [1.516, 6.285, 6.394], [3.181, 10.502, 20.788], [1.193, 9.661, 13.571], [4.183, 9.732, 8.311], [2.358, 10.371, 10.739], [0.881, 2.665, 6.179], [4.234, 6.1, 6.256], [9.262, 8.681, 10.25], [4.212, 6.437, 13.457], [3.811, 8.306, 10.555], [3.647, 5.341, 9.909], [3.01, 3.944, 6.786], [10.464, 6.344, 6.935], [6.355, 4.455, 5.571], [4.367, 0.51, 7.349], [2.213, 4.599, 13.617], [0.267, 1.387, 10.492], [6.304, 6.479, 9.299], [2.219, 2.569, 7.098], [7.271, 3.165, 5.986], [0.29, 2.629, 9.422], [5.808, 7.95, 8.942], [9.401, 7.14, 5.929], [5.075, 1.674, 8.251], [1.689, 10.683, 18.83], [8.671, 10.444, 24.017], [2.451, 2.438, 11.603], [3.493, 6.894, 16.05], [5.17, 8.981, 22.624], [1.812, 2.689, 14.09], [1.671, 1.204, 22.437], [1.671, 3.729, 22.625], [6.921, 1.238, 24.393], [7.002, 7.968, 17.189], [9.489, 6.792, 12.05], [5.864, 7.709, 15.185], [6.92, 7.862, 22.913], [3.419, 6.488, 24.385], [-0.012, 2.888, 13.296], [4.199, 5.395, 17.433], [1.671, 10.446, 24.018], [3.422, 9.296, 24.445], [8.669, 1.198, 22.434], [5.184, 7.035, 20.192], [8.378, 0.96, 18.353], [1.44, 2.91, 15.968], [7.296, 0.551, 12.308], [7.001, 7.738, 20.866], [8.373, 5.342, 19.164], [3.421, 1.238, 24.388], [1.671, 8.979, 22.626], [3.506, 2.734, 20.749], [5.171, 6.455, 22.432], [1.81, 1.705, 20.195], [3.42, 2.613, 22.918], [8.67, 3.724, 22.629], [5.171, 5.197, 24.014], [6.918, 4.048, 24.444], [3.419, 7.864, 22.915], [5.238, 3.591, 19.973], [6.92, 9.296, 24.44], [1.608, 9.246, 20.267], [0.04, 7.896, 20.822], [-0.078, 4.045, 24.444], [3.838, 5.426, 19.678], [5.172, 10.447, 24.017], [8.672, 8.975, 22.626], [-0.082, 6.486, 24.394], [8.66, 1.662, 20.208], [-0.064, 5.518, 19.38], [8.674, 6.448, 22.433], [1.779, 6.264, 19.812], [1.665, 6.452, 22.435], [3.421, 4.047, 24.443], [7.317, 10.426, 20.574], [8.655, 8.915, 20.39], [-0.08, 7.859, 22.919], [1.498, 2.9, 18.658], [5.226, 10.566, 20.548], [1.284, 9.736, 15.128], [-0.079, 9.295, 24.445], [6.92, 6.489, 24.385], [6.846, 2.589, 20.81], [1.67, 5.196, 24.017], [6.92, 2.611, 22.919], [-0.414, 10.35, 20.246], [8.432, 8.098, 18.576], [-0.079, 2.61, 22.918], [5.17, 3.73, 22.623], [8.311, 3.292, 15.553], [3.175, 7.676, 20.823], [-0.022, 2.414, 20.82], [5.173, 1.204, 22.436], [8.671, 5.196, 24.017], [-0.082, 1.236, 24.389], [5.2, 3.758, 18.02], [8.148, 2.196, 13.726], [6.144, 2.352, 14.174], [-0.41, 9.922, 17.076], [8.252, 8.31, 15.625], [4.74, 1.323, 16.221], [0.568, 4.08, 17.418], [8.131, 5.296, 15.097], [2.119, 5.335, 17.82], [6.542, 1.445, 17.368], [10.232, 4.798, 12.335], [5.453, 6.868, 18.058], [8.621, 3.491, 19.021], [6.429, 9.875, 17.167], [8.17, 0.403, 14.968], [3.545, 1.692, 13.997], [6.506, 5.264, 20.038], [1.729, 7.911, 18.757], [7.2, 9.299, 14.09], [1.242, 0.72, 12.965], [3.476, 9.47, 16.942], [5.078, 8.933, 19.523], [5.315, 1.381, 19.024]]}, "run_times": ["melt and quench of 2 cells with the learned potential PET-MAD, 64 runs (166 atoms): 2,063 to 6,003 s each on 4 vCPUs (AMD EPYC, Intel Xeon).", "r²SCAN relaxation, 128 runs (166 atoms): 557 to 3,109 s each on 16 vCPUs (AMD EPYC, Intel Xeon).", "HSE06 single point, 4 runs (166 atoms): 847 to 1,569 s each on 16 vCPUs (AMD EPYC, Intel Xeon)."]}